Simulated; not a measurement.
{"formula": "YO(NO3)", "space_group": "Pcca", "property": "orbital make-up of the electronic states", "method": {"name": "r²SCAN+rVV10, with Löwdin's projections of the states", "program": "our DFT code", "known_error": "In our tests on 61 crystals, our DFT code and VASP agreed within 0.05 eV on a centre and 1 point on a share nine times in ten, but another choice of orbitals often changes a share by 10 to 60% of itself, and typically moves a centre by 0.1 eV, or by 0.3 for an early metal's d and 0.7 for a metal's p."}, "notes": ["Our DFT code projects the states on free atoms' orbitals, made orthogonal by Löwdin's method, and our own script averages over energy, so counts and shares are approximate.", "A shell's centre is the mean energy of the middle 80% of its filled states, over all its element's atoms, and its marks are the means around their 10% and 90% points. Its count includes its share of the bonds, so a formally empty shell has one too.", "What a shell has below the lowest energy that is counted, as in the 2s bands of N, O and F, is left out, so its count can be short.", "Energies are from the valence-band top, and states are counted down to −12 eV. A shell may have gaps between its marks, so its centre is a mean and needn't be a level. Weight in a distant band can pull a mark far out, and the centre too.", "The shares of the highest filled and the lowest empty state are means over any states that are degenerate with them. Those within 0.3 eV can differ, since a flatter band nearby can outweigh that state.", "The rest of the states lies in shells that aren't named, such as most elements' outer s, or in no orbital, as between the atoms. Most metals' empty p shells aren't projected on, so their neighbours' counts and shares take in part of that weight.", "The d shell of Y is wide enough to take in part of the neighbours' states, so its weight in the filled states can be too high.", "The remaining notes are on the crystal's structure and ground state.", "The gap in r²SCAN+rVV10 is typically 20 to 30% too narrow, by our tests."], "caution": "The crystal's structure or ground state is in some doubt; see the notes after the results.", "values": {"filled_shells": {"Y 4d": {"electrons_per_atom": 1.2, "centre_eV": -2.47, "lower_mark_eV": -7.2, "upper_mark_eV": -0.8}, "N 2p": {"electrons_per_atom": 1.8, "centre_eV": -8.25, "lower_mark_eV": -8.8, "upper_mark_eV": -7.5}, "O 2p": {"electrons_per_atom": 4.6, "centre_eV": -2.86, "lower_mark_eV": -8.4, "upper_mark_eV": -0.5}}, "shares_within_0.3_eV_of_the_valence_band_top_percent": {"O 2p": 94, "Y 4d": 4, "the rest": 2}, "shares_within_0.3_eV_of_the_conduction_band_bottom_percent": {"O 2p": 52, "N 2p": 40, "Y 4d": 5, "the rest": 4}, "shares_of_the_highest_filled_state_percent": {"O 2p": 93, "Y 4d": 5, "the rest": 2}, "shares_of_the_lowest_empty_state_percent": {"O 2p": 50, "N 2p": 41, "Y 4d": 5, "the rest": 3}}, "structure": {"cell": {"a": 5.449, "b": 9.186, "c": 5.45}, "sites": [["Y", "4c", 0, 0.1228, 0.25], ["N", "4c", 0, 0.6435, 0.25], ["O", "4c", 0, 0.5136, 0.25], ["O", "4d", 0.25, 0, 0.0105], ["O", "8f", 0.1404, 0.2823, 0.8926]], "relaxed_in": "r²SCAN+rVV10", "starting_structure": "a calculated one from the Alexandria database"}, "ground_state": {"method": "r²SCAN+rVV10", "program": "our DFT code", "energy_above_hull_meV_per_atom": 0, "magnetic_order": "none"}, "notes_on_the_results": {"notes": ["The remaining notes are on the crystal's structure and ground state.", "The crystal's relaxation moved far from the starting structure.", "Only estimates put some other structures of this formula higher, so one may still be lower. They rest partly on a stored DFT result in our DFT code's r²SCAN, shifted by a fit to the scale of our DFT code's r²SCAN+rVV10, and partly on a structure that a learned potential relaxed, and DFT didn't."]}, "run_times": {"this_property": ["Our DFT code, r²SCAN+rVV10 single point with density of states (24 atoms, 75 k-points, 600-point k-mesh for the density of states): 26 s on 16 vCPUs (AMD EPYC)."]}}